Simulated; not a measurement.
{"formula": "YScCF2", "space_group": "P3m1", "property": "spin–orbit splittings at the band edges", "method": {"name": "r²SCAN with spin–orbit coupling", "program": "dft", "known_error": "In our tests on 11 semiconductors with no atom heavier than tellurium, r²SCAN's split-off energies were typically 5% under the measured ones (in Carrier and Wei, arXiv:cond-mat/0403409), while its gaps are usually too narrow, and its spin splittings have had only one test against measurement (Sakano et al., arXiv:1205.3005)."}, "notes": ["The bands, and so the gap, were made self-consistent with spin–orbit coupling, with no atom moved.", "Coordinates of k are in the reciprocal axes of the conventional cell.", "The remaining notes are on the crystal's structure and ground state.", "The gap in r²SCAN is typically 20 to 30% too narrow, by our tests."], "values": {"r²SCAN_gap_without_the_coupling_eV": 1.41, "r²SCAN_gap_with_the_coupling_eV": 1.41, "valence_top_at": "near k = (0, 0.03, 0.25)", "conduction_bottom_at": "M", "valence_spin_splitting_meV": 0, "conduction_spin_splitting_meV": 0, "conduction_spin_splitting_coefficient_α_eV_Å": "under 0.05"}, "structure": {"cell": {"a": 3.522, "c": 6.194}, "sites": [["Y", "1a", 0, 0, 0], ["Sc", "1b", "1/3", "2/3", 0.4204], ["C", "1c", "2/3", "1/3", 0.2208], ["F", "1a", 0, 0, 0.5801], ["F", "1b", "1/3", "2/3", 0.8148]], "relaxed_in": "r²SCAN", "starting_structure": "a calculated one from the Open Quantum Materials Database"}, "ground_state": {"method": "r²SCAN", "program": "dft", "energy_above_hull_meV_per_atom": 61, "magnetic_order": "none"}, "notes_on_the_results": {"notes": ["Without the coupling, neither edge is a threefold level that lies clear of the other bands, so no split-off energy is given.", "Spins at the valence edge: the band's two branches lie within 1 meV of each other. The edge is a valley away from the k-points at which time reversal makes them meet, so it has no linear coefficient.", "Spins at the conduction edge: the band's two branches lie within 1 meV of each other. Near M they have no splitting that is linear in k, or one with a coefficient under 0.05 eV Å. The fit gives about 0.023, which is too small to be resolved here."]}, "run_times": {"this_property": ["r²SCAN+SOC single point with band energies (5 atoms, 196 k-points, with a search for the band edges over many further k-points): 8 s on 16 vCPUs (AMD EPYC)."]}}